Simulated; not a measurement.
{"formula": "Li2PtIn", "space_group": "F-43m", "property": "surface energy and work function", "of": {"face": "(1 1 0)", "termination": "Li2PtIn, with Li2PtIn at 2.24 Å beneath it as cut"}, "method": {"name": "r²SCAN on a slab", "program": "dft", "known_error": "In our r²SCAN tests, work functions were 0.2 eV too low on average and up to 0.7 (37 faces of 16 crystals), and five elements' mean surface energies within 21% of measurement; compounds' are untested."}, "notes": ["The surface stress is rough: in our test on one face of a metal, it went from 0.8 to 1.9 N/m with the mesh and the thickness.", "The cut breaks 21.2 Li–In (2.74 to 3.16 Å), 21.2 Li–Pt (2.74 to 3.16 Å), 7.1 Li–Li (2.74 Å) and 7.1 Pt–In (2.74 Å) bonds per nm², for the two new faces together.", "The slab is bare and stoichiometric. A learned potential (PET-OMat) chose its cut and starting positions, from which r²SCAN relaxed it. A reconstruction may have been missed, and no other thickness was tried.", "The values leave out spin–orbit coupling."], "values": {"surface_energy_J_per_m2": 0.93, "work_function_eV": 3.89, "tensile_surface_stress_averaged_over_directions_N_per_m": 0.3, "outer_atoms_move_out_from_slab_middle_A": {"Li": {"least": -0.09, "greatest": 0.1}, "Pt": -0.28, "In": 0.12}}, "structure": {"cell": {"a": 6.327}, "sites": [["Li", "4a", 0, 0, 0], ["Li", "4c", 0.25, 0.25, 0.25], ["Pt", "4b", 0.5, 0.5, 0.5], ["In", "4d", 0.75, 0.75, 0.75]], "relaxed_in": "r²SCAN", "starting_structure": "a calculated one from the Materials Project", "slab": {"atoms": 28, "thickness_A": 15.7, "surface_cell": {"a": 4.47, "b": 6.33, "gamma": 90.0}}}, "ground_state": {"method": "r²SCAN", "program": "dft", "energy_above_hull_meV_per_atom": 0, "magnetic_order": "none"}, "run_times": {"this_property": ["The learned potential PET-OMat, first guess at the structure, which DFT may not use (4 atoms): 11 s on 4 vCPUs (AMD EPYC).", "The learned potential PET-OMat, screening and relaxations of candidate slabs, 3 runs (at most 112 atoms): from 19 s (1 face) to 1.9 min (8 faces) on 16 vCPUs (AMD EPYC), summing to 2.9 min.", "r²SCAN relaxation in a fixed cell, 2 runs (cell with vacuum, 4 steps): 27 s (16 atoms, 81 k-points) and 4.9 min (28 atoms, 54 k-points) on 4 vCPUs.", "r²SCAN relaxation in a fixed cell, 3 runs (cell with vacuum, 4 steps): from 23 s (20 atoms, 81 k-points) to 60 s (40 atoms, 36 k-points) on 16 vCPUs, summing to 1.9 min.", "r²SCAN single point, 3 runs (cell with vacuum): from 10 s (16 atoms, 169 k-points) to 2.5 min (40 atoms, 81 k-points) on 16 vCPUs (Intel Xeon), summing to 3.2 min.", "r²SCAN single point, 7 runs: from 39 s (4 atoms, 3,042 k-points) to 5.0 min (32 atoms, 91 k-points, cell with vacuum) on 4 vCPUs, summing to 15 min.", "Together these used 3.5 vCPU-hours.", "These runs were for 5 cuts of its faces together."]}}